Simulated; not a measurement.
{"formula": "NaBePO4", "space_group": "P2_1/c", "property": "the electronic and static permittivities, Born charges and optical vibrations at Γ", "method": {"name": "the dielectric response, starting from the crystal as relaxed in LDA", "program": "our DFT code", "run_in": "LDA", "as_run": ["Our DFT code calculated the response to a field and the vibrations at Γ by perturbation theory in LDA, for the relaxed crystal."], "by_quantity": ["birefringence: LDA, of the electrons alone, at long wavelengths; in size", "refractive index: LDA, of the electrons alone, at long wavelengths"], "in_general": "Perturbation theory gives the electronic permittivity and, except in most magnets, the Born charges. Where it can't take the ground state's functional, another stands in. Harmonic vibrations give the ions' part. Against measurements, r²SCAN's electronic permittivity was typically 5% off (HSE06's 2%), at worst 31% high or 66% low, and the top frequency 3%. Across 120 crystals, r²SCAN's static permittivity was typically 4% off below 20, and 21% above. Our DFT code gives the electrons' response and force constants. A repeat uses VASP. Our own scripts take slopes where runs give only forces or Berry phases, impose symmetry and sum rules, find the modes, and apply Gonze and Lee's formulas."}, "notes": ["Our DFT code calculated the response to a field and the vibrations at Γ by perturbation theory in LDA, for the relaxed crystal."], "structure": {"cell": {"a": 8.019, "b": 7.683, "c": 16.122, "beta": 119.77}, "sites": [["Na", "4e", 0.0034, 0.0012, 0.2493], ["Na", "4e", 0.2986, 0.0364, 0.0688], ["Na", "4e", 0.3553, 0.0329, 0.589], ["Be", "4e", 0.0191, 0.1669, 0.4198], ["Be", "4e", 0.3186, 0.1658, 0.2401], ["Be", "4e", 0.3425, 0.6661, 0.4089], ["P", "4e", 0.027, 0.7115, 0.9188], ["P", "4e", 0.3157, 0.7169, 0.7363], ["P", "4e", 0.3409, 0.2139, 0.9084], ["O", "4e", 0.0735, 0.2482, 0.5229], ["O", "4e", 0.1081, 0.5263, 0.9373], ["O", "4e", 0.1181, 0.2313, 0.688], ["O", "4e", 0.125, 0.2239, 0.8744], ["O", "4e", 0.1944, 0.6609, 0.4487], ["O", "4e", 0.2089, 0.6581, 0.1517], ["O", "4e", 0.2441, 0.7357, 0.8083], ["O", "4e", 0.2719, 0.5301, 0.6977], ["O", "4e", 0.388, 0.0297, 0.8899], ["O", "4e", 0.3944, 0.1574, 0.3526], ["O", "4e", 0.4545, 0.2446, 0.516], ["O", "4e", 0.4674, 0.2482, 0.2117]], "relaxed_in": "LDA", "starting_structure": "a measured one from the Crystallography Open Database"}, "values": {"electronic_permittivity": 2.59, "static_permittivity": 6.5, "refractive_index": 1.608, "birefringence": 0.012, "lowest_optical_vibration_at_Γ_in_cm⁻¹": 67, "highest_vibration_at_Γ_without_the_longitudinal_shift_in_cm⁻¹": 1171, "highest_vibration_at_Γ_with_the_longitudinal_shift_in_cm⁻¹": 1186}, "notes_on_the_results": {"notes": ["Electronic permittivity ε∞, with the ions held: 2.57 along b, and from 2.59 to 2.60 in the plane of a and c, with a mean of 2.59. Well below the gap and above the vibrations, the mean gives a refractive index of 1.608, and the birefringence is 0.012.", "Born charges in e, as means over directions, with their range over an element's sites: Na +1.10 to +1.14, Be +1.93 to +1.97, P +3.42 to +3.46, O −1.66 to −1.60.", "Static permittivity, with the ions free and the cell held: 6.45 along b, and from 6.39 to 6.74 in the plane of a and c, with a mean of 6.53. Of the 3.94 that the ions add to the mean, 0.30 comes from the vibration at 131 cm⁻¹ (kinetic energy 80% Na and 14% O). The lowest vibration that adds 0.1 or more is at 78 cm⁻¹ (76% O and 12% P), and adds 0.11. The polar vibrations' mean frequency, weighted by what each adds and taken over inverse squares, is 180 cm⁻¹.", "Optical vibrations at Γ, without the longitudinal shift, run from 67 to 1171 cm⁻¹, and number 249. The lowest one's kinetic energy is 69% O and 18% P, and the highest one's 60% O and 37% P. With the field that a long polar wave brings, the highest frequency in any direction is 1186 cm⁻¹."]}, "run_times": {"this_calculation": ["Our DFT code, LDA DFPT Γ-point phonons, permittivity and Born charges with their ground state (84 atoms, 12 k-points, further k-points of its own for the field's response): 5.0 min on 16 vCPUs (AMD EPYC)."]}}